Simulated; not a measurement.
{"formula": "Ca5Sn3", "space_group": "I4/mcm", "property": "Bader charges", "method": {"name": "r²SCAN, with Bader's analysis of the density", "program": "our DFT code", "known_error": "In our tests on over 100 crystals, our DFT code's and VASP's mean charges of an element differed by 0.01 e in the median, and by about 0.3 e at most, in perchlorates, where our DFT code's match a calculation with all the electrons."}, "notes": ["Sites are numbered by element in the order of the structure's list, and are given only where an element's atoms differ by 0.05 e or more.", "A Bader charge is not an oxidation state: in a salt it's usually smaller, and in an alloy it also counts how the atoms share the space.", "Our own script averages the atoms' charges, and gives any maximum of the density on a bond between two like atoms of a non-metal or metalloid to those atoms.", "Electrons between the atoms, as in an electride, count as an atom's unless the density has a maximum there.", "The values leave out spin–orbit coupling."], "caution": "The crystal's structure or ground state is in some doubt; see the notes after the results.", "structure": {"cell": {"a": 12.541, "c": 6.249}, "sites": [["Ca", "4b", 0, 0.5, 0.25], ["Ca", "16k", 0.0838, 0.2125, 0], ["Sn", "4a", 0, 0, 0.25], ["Sn", "8h", 0.1564, 0.6564, 0]], "relaxed_in": "r²SCAN", "starting_structure": "a calculated one from the Alexandria database"}, "values": {"mean_charges_e": {"Ca": 1.32, "Sn": -2.2}, "charges_of_unlike_sites_e": {"Ca1": 1.22, "Ca2": 1.34, "Sn1": -1.82, "Sn2": -2.39}, "mean_basin_volumes_Å3": {"Ca": 16.6, "Sn": 54.2}}, "ground_state": {"method": "r²SCAN", "program": "our DFT code", "energy_above_hull_meV_per_atom": 40, "magnetic_order": "ferromagnetic", "kind_of_order_is_decided_in_this_method": false}, "notes_on_the_results": {"notes": ["The remaining notes are on the crystal's structure and ground state.", "Another structure of this formula, one from the Materials Project in space group I4/mcm too but with its atoms arranged differently, lies 34 meV per atom below the crystal.", "The magnetic order is undecided, since the lowest states are too close to rank with confidence. DFT often gives a metal weak moments that the real one lacks, so this one's may not be real."]}, "run_times": {"this_property": ["Our DFT code, r²SCAN single point with Bader charges (16 atoms, 180 k-points, spin-polarised): 90 s on 16 vCPUs (Intel Xeon)."]}}